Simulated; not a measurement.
{"formula": "Ba2MgSi2O7", "space_group": "C2/c", "property": "point defect", "of": {"defect": "Ba on Mg's site"}, "method": {"name": "DD-RSH-CAM supercell at one k-point, with the atoms held where r²SCAN left them after a search in PBEsol, and corrected for its size", "program": "VASP 6.6.1, with our DFT code for the band gap and the permittivities, and pydefect 0.10.1 for the correction"}, "notes": ["Charges from +2 to −2 were calculated, in a supercell of 72 atoms whose images lie 9.6 Å apart. There, at one mean-value k-point, away from Γ, VASP relaxed 16 defect structures with PBEsol, and then, with r²SCAN, the best at each charge that the defect held. A relaxation stops, often at its first step in the second functional, once it is predicted to gain under 4 meV more in the first or 8 meV in the second, and that gain is counted. One that runs out of steps may have up to 50 meV left. The size correction (after Kumagai and Oba) uses a static permittivity of 7.3 to 9.7 by axis.", "VASP then ran DD-RSH-CAM on four of the defect's structures and on the perfect cell, with the atoms held. Those are the states that were stable in r²SCAN or might become so, and the hybrid hasn't tested any other charge. The valence-band top is the perfect cell's highest level, moved by r²SCAN's step from its k-point to the true top, and the gap of 8.5 eV is DD-RSH-CAM's by our DFT code. DD-RSH-CAM's share of exact exchange falls from 100% at short range to 35% at long range, which is the inverse of the crystal's electronic permittivity, and is half way between at 0.3 Å.", "An electron that might trap itself beside it wasn't sought. Only the nearest neighbours are listed, so longer bonds may be left out.", "In our tests on nine oxides of Zn, Cd or main-group metals, DD-RSH-CAM's gap was always wider than the measured one, by 0.7 eV on average. So this gap may be too wide, and levels may lie nearer one edge or both than is given.", "The remaining notes are on the crystal's structure and ground state.", "The gap in r²SCAN is typically 20 to 30% too narrow, by our tests."], "caution": "Some of these results are doubtful; see the notes after them.", "values": {"host_band_gap_eV": 8.46, "stable_charges": [1, 0, -1], "transition_levels": [{"charges": "+1/0", "above_valence_band_eV": 1.84, "below_conduction_band_eV": 6.62}, {"charges": "0/-1", "above_valence_band_eV": 8.08, "below_conduction_band_eV": 0.38}]}, "structure": {"cell": {"a": 8.429, "b": 10.739, "c": 8.463, "beta": 110.77}, "sites": [["Ba", "8f", 0.2264, 0.0437, 0.4742], ["Mg", "4e", 0, 0.7417, 0.25], ["Si", "8f", 0.1145, 0.2835, 0.1367], ["O", "4e", 0, 0.3343, 0.25], ["O", "8f", 0.0291, 0.3523, 0.9551], ["O", "8f", 0.1105, 0.1337, 0.132], ["O", "8f", 0.1983, 0.1567, 0.7673]], "relaxed_in": "r²SCAN", "starting_structure": "a calculated one from the Materials Project"}, "ground_state": {"method": "r²SCAN", "program": "our DFT code", "energy_above_hull_meV_per_atom": 0, "magnetic_order": "none"}, "notes_on_the_results": {"notes": ["As the Fermi level rises through the gap, the defect's charge goes from +1 to 0, then −1. (+1/0) lies 1.84 eV above the valence-band top and 6.62 eV below the conduction-band bottom. (0/−1) lies 8.08 eV above the valence-band top and 0.38 eV below the conduction-band bottom.", "Counting from the valence-band top, the study from r²SCAN's energies, in HSE06's gap of 6.3 eV, has (+1/0) at 1.09 eV. That puts (+1/0) 5.16 eV below HSE06's conduction-band bottom. That study's energy at a charge of +1 isn't plain r²SCAN's, whose self-interaction tends to spread a carrier. The trapped hole's energy is taken from its orbital, as calculated in the same structure without that carrier.", "At a charge of 0, it has 4 O at 2.47 to 2.51 Å, where Mg had 4 O at 1.95 Å. At a charge of −1, with one unpaired electron and 63% of the atoms' spin on two Ba, it has 5 O at 2.46 to 2.98 Å, where Mg had 4 O at 1.95 Å. At a charge of +1, with one unpaired electron and 91% of the atoms' spin on two O, it has 5 O at 2.48 to 2.95 Å, where Mg had 4 O at 1.95 Å, and lies 0.3 Å off the site, and 3 O atoms have moved 0.6 to 0.8 Å away from the defect's site.", "At a charge of +1, DD-RSH-CAM leaves a force of 0.7 eV/Å, net of any in the perfect cell, on an atom, so that state might gain up to some tenths of an eV by relaxing. With self-interaction taken out, the study in r²SCAN traps a hole 1.09 eV from the valence-band top, at a charge of +1. Methods can differ by half an eV or more on such a carrier, even on one structure.", "Another form of this crystal is 1 meV per atom lower, so this one may be unstable to a distortion that this supercell can't hold."], "on_the_method": {"known_error": "This sort of defect wasn't checked systematically, but donors' levels deeper than 0.1 eV were 0.4 eV from measured ones on average, and anion vacancies' 0.2 eV."}}, "run_times": {"this_property": ["Our DFT code, r²SCAN DFPT permittivity and Born charges with their ground state (24 atoms, 30 k-points, further k-points of its own for the field's response): 19 s on 16 vCPUs (AMD EPYC).", "Our DFT code, RPA@r²SCAN dielectric matrix at one q-point with its ground state (24 atoms, 2 k-points, 1,494 empty bands, 150 eV screening cutoff): 41 s on 16 vCPUs (AMD EPYC).", "Our DFT code, DD-RSH-CAM single point (24 atoms, 18 k-points): 57 s on 16 vCPUs (AMD EPYC).", "Our DFT code, DD-RSH-CAM's screened stand-in single point with band energies (24 atoms, 18 k-points, bands at 1 k-point): 85 s on 16 vCPUs (Intel Xeon).", "Our DFT code, r²SCAN single point (24 atoms, 30 k-points): 12 s on 4 vCPUs (AMD EPYC).", "Our DFT code, HSE06 single point with band energies (24 atoms, 18 k-points, bands at 1 k-point): 72 s on 16 vCPUs (AMD EPYC).", "Our DFT code, r²SCAN single point with band energies (24 atoms, 63 k-points, bands at 4 k-points): 9 s on 16 vCPUs (AMD EPYC).", "Our DFT code, r²SCAN DFPT Γ-point phonons, permittivity and Born charges with their ground state (24 atoms, 30 k-points, further k-points of its own for the field's response): 49 s on 16 vCPUs (AMD EPYC).", "pydefect, finite-size charge corrections, 21 runs: 2 to 5 s each on 4 vCPUs (AMD EPYC), summing to 51 s.", "Its runs, timed or not, include those on the perfect crystal, and the semilocal search for the defect's structures."]}}